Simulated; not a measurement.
{"material": "Y₃Si₅ on Cd₂SeTe(110)", "family": "semiconductors under one contact", "design": {"semiconductor": "Cd2SeTe", "face": "(110)", "contact": "Y3Si5"}, "name": "Y₃Si₅ on Cd₂SeTe(110)", "semiconductor": "Cd2SeTe", "semiconductor_face": "(110)", "contact": "Y3Si5", "contact_structure": "AlB₂ type with ordered vacancies", "contact_space_group": "P-62m", "spin": "none, so any magnetic order is left out", "terminating_element": null, "segregated_element": null, "method": "Periodic cells of alternating semiconductor and contact, each with two interfaces and its own orientation of the contact, which takes the strain. The learned potential PET-MAD chose each cell's endings and arrangement. Our DFT code then relaxed all but the semiconductor's middle in r²SCAN (PAW, 480 eV). A barrier joins r²SCAN's Fermi level to the bulk's HSE06 band edges through the electrostatic potential in that middle, with spin–orbit coupling in the valence edge. It and the interface energy are means of the cell's two interfaces. The interface energy is against the bulk semiconductor and the strained contact, whose strain energy is the learned potential's, at the chemical potentials given, which are in the middle of any range that is left free, and against the pure element for any added atoms. That with no reservoir has each cell at the potentials that favour it least, of those that the two crystals allow with the difference between the two mixed elements held as given. A relaxation has settled once its forces are under 0.12 eV/Å and the next step promises under 0.03 eV, or once they are under 0.35 eV/Å and two steps have gained under 0.03 eV.", "check_against_measurements": {"summary": "The calculated electron barriers were compared with 84 published values, for cleanly laid metals and a few silicides on 16 semiconductors, and their difference between two semiconductors under one contact was 0.42 eV off (root mean square), or 0.38 eV without two partly finished cases. Diamond, SiC, GaN and ZnO were then set aside, as their barriers had been 0.6 to 1.2 eV off in separate checks of changing the contact, and on the other eleven it was 0.30 eV off, against 0.58 eV for predicting none, with barriers that were 0.16 eV too low on average, and nearly 0.4 eV on ZnS, ZnTe and CdTe. The difference between two contacts on one III–V crystal was worse than predicting none, and so was that between two nitrides or other such compounds on Si or Ge. On Ge, counting a later comparison, six of the seven contacts that were calculated under 0.35 eV measure 0.49 to 0.60. The ordered alloys, InAs, GaSb, AlSb, AlP, BP, BAs, BeTe, CdSe, the polar faces of CdS, compound contacts on any of these but Si and Ge, hole barriers, interface energies and the effect of changing the face are unchecked.", "properties": {"electron barrier": {"bar": "missed, with an error in a change of 0.42 eV, against a bar of 0.40 and 1.50 for predicting no change, once two partly finished cases are counted", "least_change_taken_as_resolved": "0.45 eV"}}, "failed": {"a barrier's change between two contacts on one III–V crystal": "an error in a change of 0.22 eV, against a bar of 0.40 and 0.17 for predicting no change", "a barrier's change between two nitrides or other such compounds on Si or Ge": "an error in a change of 0.36 eV, against a bar of 0.40 and 0.26 for predicting no change"}}, "notes": ["every interface is clean and at 0 K; the search lets the outer 3 to 4 Å of each crystal mix, which for a reactive metal can take up most or all of the contact, as that may be only 11 Å thick", "the search is short and can miss the lowest arrangement, and the barriers have no image lowering or band bending", "the k-mesh is shifted to leave out the zone's centre, so states at a band's very edge aren't sampled; a negative barrier means that the Fermi level lies in the band, and its size is rough", "VASP supplied the band edges' small steps from the k-mesh to the true extrema, and the spin–orbit shift", "the two mixed elements' chemical potentials differ as the energies of formation of CdSe and CdTe do, or as nearly as the contact allows", "Cd₂SeTe is an ordered crystal, which stands for the alloy with equal parts", "a parent compound's calculated gap is 0.2 to 0.4 eV too narrow, so this crystal's is probably narrower than the real alloy's"], "caution": "Some of these results are doubtful; see the notes after them.", "electron_barrier_eV": -0.37, "hole_barrier_eV": 1.47, "hse06_band_gap_eV": 1.1, "interface_energy_J_per_m2": -0.31, "interface_energy_with_no_reservoir_J_per_m2": 0.51, "values_are": "means over the cells", "cells_without_a_result": 0, "barrier_standard_error_eV": 0.19, "barrier_standard_error_is": "from these cells' scatter", "chemical_potentials_against_the_elements_eV": {"Cd": -0.55, "Se": -0.95, "Te": -0.55, "Y": -0.96, "Si": -0.58}, "cells": [{"contact_face": "(10-11)", "contact_strains_percent": [-4.8, -4.9], "area_angstrom2": 85.4, "formula": "Cd28Se19Si32Te16Y24", "electron_barrier_eV": 0.01, "hole_barrier_eV": 1.09, "interface_energy_J_per_m2": -0.24, "rough_electron_barriers_at_the_semiconductors_upper_and_lower_faces_from_the_field_in_its_middle_eV": [-0.07, 0.09], "k_mesh": [4, 2, 1], "largest_force_eV_per_angstrom": 0.101, "relaxation_settled": true, "thickest_mixed_layer_angstrom": 1.2, "contact_atoms": 56, "contact_atoms_over_3.6_angstrom_from_the_semiconductors": 36, "structure_from_the_learned_potential": {"lattice_angstrom": [[0.0, 6.324, 0.0], [-13.502, 0.0, 0.0], [-0.37, 2.4, 36.582]], "species": ["Si", "Si", "Si", "Si", "Y", "Y", "Si", "Si", "Si", "Si", "Y", "Y", "Si", "Si", "Y", "Se", "Y", "Se", "Y", "Se", "Se", "Te", "Te", "Te", "Cd", "Cd", "Cd", "Se", "Cd", "Se", "Cd", "Se", "Cd", "Cd", "Te", "Cd", "Te", "Cd", "Te", "Se", "Cd", "Se", "Cd", "Se", "Cd", "Cd", "Te", "Cd", "Te", "Cd", "Te", "Se", "Cd", "Se", "Cd", "Se", "Cd", "Cd", "Te", "Cd", "Te", "Cd", "Te", "Se", "Cd", "Se", "Cd", "Se", "Cd", "Cd", "Cd", "Te", "Te", "Cd", "Te", "Cd", "Se", "Se", "Y", "Y", "Te", "Y", "Se", "Si", "Si", "Y", "Y", "Si", "Si", "Si", "Si", "Y", "Y", "Si", "Si", "Si", "Si", "Y", "Y", "Si", "Si", "Y", "Y", "Si", "Si", "Si", "Si", "Y", "Y", "Si", "Si", "Si", "Si", "Y", "Y", "Si", "Si", "Y", "Y"], "cartesian_positions_angstrom": [[-13.457, 1.9, -15.514], [-6.701, 5.01, -15.525], [-7.032, 2.67, -15.166], [-0.319, 5.876, -15.07], [-4.406, 3.575, -14.726], [-11.15, 0.443, -14.634], [-1.726, 2.682, -14.077], [-8.423, 5.762, -14.0], [-2.166, 5.042, -13.856], [-8.716, 1.802, -13.774], [-5.912, 0.547, -13.489], [-12.71, 3.716, -13.321], [-3.317, 1.402, -13.033], [-9.973, 4.419, -12.945], [-0.692, 0.549, -12.166], [-11.658, 1.47, -12.135], [-7.248, 3.66, -12.113], [-4.959, 5.082, -11.45], [-2.615, 3.578, -11.335], [-0.096, 4.558, -10.691], [-9.49, 4.373, -10.693], [-6.808, 1.79, -9.45], [-2.184, 1.458, -9.129], [-11.297, 1.771, -8.916], [-4.662, 0.07, -8.926], [-9.077, 0.14, -8.905], [-13.211, -0.095, -8.502], [-8.906, 4.808, -6.777], [-11.11, 3.3, -6.666], [-4.528, 4.733, -6.845], [-6.765, 3.175, -6.88], [-0.02, 4.573, -6.561], [-2.309, 3.198, -6.807], [-9.002, 6.213, -4.5], [-11.252, 1.58, -4.5], [-4.501, 6.213, -4.5], [-6.751, 1.58, -4.5], [0.0, 6.213, -4.5], [-2.25, 1.58, -4.5], [-9.002, 4.744, -2.25], [-11.252, 3.273, -2.25], [-4.501, 4.744, -2.25], [-6.751, 3.273, -2.25], [0.0, 4.744, -2.25], [-2.25, 3.273, -2.25], [-9.002, 6.213, 0.0], [-11.252, 1.58, 0.0], [-4.501, 6.213, 0.0], [-6.751, 1.58, 0.0], [0.0, 6.213, 0.0], [-2.25, 1.58, 0.0], [-9.002, 4.744, 2.25], [-11.252, 3.273, 2.25], [-4.501, 4.744, 2.25], [-6.751, 3.273, 2.25], [0.0, 4.744, 2.25], [-2.25, 3.273, 2.25], [-9.002, 6.213, 4.5], [-11.252, 1.58, 4.5], [-4.501, 6.213, 4.5], [-6.751, 1.58, 4.5], [0.0, 6.213, 4.5], [-2.25, 1.58, 4.5], [-8.92, 4.832, 6.91], [-11.168, 3.41, 6.659], [-4.594, 4.473, 6.505], [-6.873, 3.059, 6.905], [-0.022, 4.747, 6.692], [-2.263, 3.22, 6.747], [-0.085, 0.26, 8.519], [-8.92, 0.137, 9.127], [-11.246, 1.832, 8.962], [-6.283, 1.202, 9.164], [-4.566, 5.298, 8.947], [-2.174, 2.057, 9.27], [-2.87, 5.647, 10.972], [-7.304, 3.892, 11.047], [-0.134, 5.82, 11.166], [-13.105, 2.33, 11.385], [-4.656, 2.856, 11.446], [-9.562, 0.518, 12.147], [-6.673, 6.145, 12.405], [-1.977, 3.284, 12.604], [-11.131, 3.311, 13.368], [-3.995, 0.421, 13.339], [-8.192, 2.964, 13.588], [-1.258, 6.052, 13.802], [-5.003, 4.393, 14.05], [-12.117, 1.156, 14.2], [-5.538, 1.929, 14.263], [-12.282, 4.981, 14.564], [-9.638, 5.972, 15.06], [-2.857, 2.805, 15.14], [-6.926, 5.068, 15.324], [-0.223, 1.928, 15.705], [-7.295, 1.106, 15.762], [-0.557, 4.288, 16.021], [-11.154, 3.015, 16.352], [-4.402, 6.213, 16.238], [-8.373, 3.586, 16.633], [-1.643, 0.37, 16.778], [-12.407, 6.181, 17.374], [-5.662, 3.034, 17.218], [-9.52, 1.078, 17.634], [-2.768, 4.272, 17.667], [-9.816, 5.054, 17.927], [-3.107, 1.911, 17.934], [-7.184, 5.992, 18.421], [-0.442, 2.824, 18.56], [-11.273, 1.882, 19.116], [-4.556, 5.078, 19.03], [-11.575, 4.23, 19.356], [-4.889, 1.108, 19.31], [-8.709, 3.006, 19.702], [-1.992, 6.216, 19.719], [-5.998, 3.551, 20.185], [-12.751, 0.395, 20.317], [-9.962, 6.159, 20.737], [-3.243, 3.058, 20.686]]}, "structure_relaxed_in_r2scan": {"lattice_angstrom": [[0.0, 6.324, 0.0], [-13.502, 0.0, 0.0], [-0.332, 2.391, 36.551]], "species": ["Si", "Si", "Si", "Si", "Y", "Y", "Si", "Si", "Si", "Si", "Y", "Y", "Si", "Si", "Y", "Se", "Y", "Se", "Y", "Se", "Se", "Te", "Te", "Te", "Cd", "Cd", "Cd", "Se", "Cd", "Se", "Cd", "Se", "Cd", "Cd", "Te", "Cd", "Te", "Cd", "Te", "Se", "Cd", "Se", "Cd", "Se", "Cd", "Cd", "Te", "Cd", "Te", "Cd", "Te", "Se", "Cd", "Se", "Cd", "Se", "Cd", "Cd", "Te", "Cd", "Te", "Cd", "Te", "Se", "Cd", "Se", "Cd", "Se", "Cd", "Cd", "Cd", "Te", "Te", "Cd", "Te", "Cd", "Se", "Se", "Y", "Y", "Te", "Y", "Se", "Si", "Si", "Y", "Y", "Si", "Si", "Si", "Si", "Y", "Y", "Si", "Si", "Si", "Si", "Y", "Y", "Si", "Si", "Y", "Y", "Si", "Si", "Si", "Si", "Y", "Y", "Si", "Si", "Si", "Si", "Y", "Y", "Si", "Si", "Y", "Y"], "cartesian_positions_angstrom": [[-13.471, 1.888, -15.52], [-6.72, 5.014, -15.526], [-7.023, 2.672, -15.169], [-0.306, 5.873, -15.086], [-4.411, 3.569, -14.692], [-11.16, 0.415, -14.638], [-1.712, 2.641, -14.055], [-8.42, 5.749, -14.004], [-2.117, 4.963, -13.923], [-8.682, 1.75, -13.795], [-5.944, 0.565, -13.456], [-12.726, 3.726, -13.367], [-3.318, 1.389, -13.005], [-10.026, 4.518, -12.867], [-0.66, 0.524, -12.234], [-11.628, 1.53, -12.172], [-7.275, 3.678, -12.167], [-4.958, 5.048, -11.44], [-2.599, 3.567, -11.345], [-0.094, 4.578, -10.699], [-9.445, 4.366, -10.634], [-6.798, 1.787, -9.413], [-2.198, 1.47, -9.116], [-11.299, 1.754, -8.918], [-4.662, 0.053, -8.936], [-9.065, 0.141, -8.912], [-13.241, -0.111, -8.538], [-8.903, 4.812, -6.747], [-11.11, 3.318, -6.689], [-4.529, 4.738, -6.814], [-6.767, 3.186, -6.894], [-0.023, 4.576, -6.544], [-2.307, 3.204, -6.827], [-9.002, 6.213, -4.5], [-11.252, 1.58, -4.5], [-4.501, 6.213, -4.5], [-6.751, 1.58, -4.5], [0.0, 6.213, -4.5], [-2.25, 1.58, -4.5], [-9.002, 4.744, -2.25], [-11.252, 3.273, -2.25], [-4.501, 4.744, -2.25], [-6.751, 3.273, -2.25], [0.0, 4.744, -2.25], [-2.25, 3.273, -2.25], [-9.002, 6.213, 0.0], [-11.252, 1.58, 0.0], [-4.501, 6.213, 0.0], [-6.751, 1.58, 0.0], [0.0, 6.213, 0.0], [-2.25, 1.58, 0.0], [-9.002, 4.744, 2.25], [-11.252, 3.273, 2.25], [-4.501, 4.744, 2.25], [-6.751, 3.273, 2.25], [0.0, 4.744, 2.25], [-2.25, 3.273, 2.25], [-9.002, 6.213, 4.5], [-11.252, 1.58, 4.5], [-4.501, 6.213, 4.5], [-6.751, 1.58, 4.5], [0.0, 6.213, 4.5], [-2.25, 1.58, 4.5], [-8.909, 4.849, 6.901], [-11.149, 3.416, 6.676], [-4.583, 4.486, 6.495], [-6.864, 3.075, 6.913], [-0.004, 4.737, 6.666], [-2.259, 3.236, 6.75], [-0.052, 0.246, 8.515], [-8.9, 0.122, 9.2], [-11.232, 1.831, 8.961], [-6.29, 1.253, 9.137], [-4.599, 5.317, 8.961], [-2.15, 2.035, 9.237], [-2.904, 5.686, 10.997], [-7.321, 3.935, 11.044], [-0.128, 5.817, 11.151], [-13.134, 2.347, 11.392], [-4.718, 2.859, 11.5], [-9.596, 0.503, 12.154], [-6.694, 6.113, 12.545], [-2.032, 3.342, 12.569], [-11.098, 3.273, 13.377], [-4.019, 0.395, 13.37], [-8.179, 2.964, 13.599], [-1.251, 6.076, 13.812], [-5.062, 4.308, 14.126], [-12.172, 1.166, 14.188], [-5.563, 1.917, 14.281], [-12.293, 4.976, 14.547], [-9.63, 5.944, 15.064], [-2.86, 2.8, 15.144], [-6.953, 5.036, 15.358], [-0.23, 1.955, 15.702], [-7.272, 1.067, 15.758], [-0.581, 4.33, 16.023], [-11.155, 3.022, 16.372], [-4.418, 6.205, 16.246], [-8.373, 3.552, 16.658], [-1.628, 0.389, 16.787], [-12.375, 6.195, 17.352], [-5.649, 3.031, 17.219], [-9.531, 1.063, 17.645], [-2.777, 4.246, 17.687], [-9.808, 5.037, 17.921], [-3.104, 1.887, 17.937], [-7.177, 5.962, 18.419], [-0.434, 2.802, 18.534], [-11.257, 1.877, 19.09], [-4.546, 5.076, 19.024], [-11.58, 4.234, 19.351], [-4.89, 1.112, 19.308], [-8.698, 3.013, 19.708], [-1.984, 6.209, 19.718], [-5.961, 3.554, 20.175], [-12.72, 0.39, 20.278], [-9.928, 6.152, 20.708], [-3.212, 3.047, 20.659]]}}, {"contact_face": "(11-20)", "contact_strains_percent": [-4.3, -6.8], "area_angstrom2": 85.4, "formula": "Cd33Se19Si40Te16Y32", "electron_barrier_eV": -0.6, "hole_barrier_eV": 1.7, "interface_energy_J_per_m2": -0.49, "k_mesh": [4, 2, 1], "largest_force_eV_per_angstrom": 0.099, "relaxation_settled": true, "thickest_mixed_layer_angstrom": 2.3, "contact_atoms": 72, "contact_atoms_over_3.6_angstrom_from_the_semiconductors": 54, "structure_from_the_learned_potential": {"lattice_angstrom": [[4.501, 6.324, 0.0], [-9.002, 6.324, 0.0], [-0.591, 0.01, 42.982]], "species": ["Si", "Si", "Si", "Si", "Si", "Si", "Si", "Si", "Si", "Si", "Y", "Y", "Y", "Y", "Y", "Y", "Se", "Se", "Cd", "Cd", "Y", "Se", "Cd", "Se", "Te", "Te", "Te", "Cd", "Cd", "Cd", "Se", "Cd", "Se", "Cd", "Se", "Cd", "Cd", "Te", "Cd", "Te", "Cd", "Te", "Se", "Cd", "Se", "Cd", "Se", "Cd", "Cd", "Te", "Cd", "Te", "Cd", "Te", "Se", "Cd", "Se", "Cd", "Se", "Cd", "Cd", "Te", "Cd", "Te", "Cd", "Te", "Se", "Cd", "Se", "Cd", "Se", "Cd", "Cd", "Cd", "Cd", "Te", "Te", "Te", "Y", "Cd", "Cd", "Te", "Se", "Cd", "Se", "Se", "Y", "Y", "Y", "Y", "Y", "Y", "Si", "Si", "Si", "Si", "Si", "Si", "Si", "Si", "Si", "Si", "Y", "Y", "Y", "Y", "Y", "Y", "Si", "Si", "Si", "Si", "Si", "Si", "Si", "Si", "Si", "Si", "Y", "Y", "Y", "Y", "Y", "Y", "Si", "Si", "Si", "Si", "Si", "Si", "Si", "Si", "Si", "Si", "Y", "Y", "Y", "Y", "Y", "Y"], "cartesian_positions_angstrom": [[-7.25, 8.341, -16.612], [-5.08, 11.495, -16.458], [-1.393, 4.265, -16.438], [-4.09, 6.052, -16.406], [0.822, 7.324, -16.395], [-1.794, 9.25, -16.374], [-5.728, 7.249, -15.233], [-3.472, 10.384, -15.202], [0.251, 3.12, -15.213], [2.406, 6.238, -14.956], [-2.532, 2.701, -14.388], [-3.047, 7.693, -14.264], [-8.388, 6.736, -14.206], [-5.4, 4.63, -14.135], [-0.266, 5.696, -14.087], [-6.038, 9.878, -14.0], [-2.881, 5.184, -13.004], [-0.448, 8.344, -12.95], [-0.106, 2.636, -12.333], [-6.524, 7.61, -11.883], [2.283, 6.739, -11.823], [-4.399, 11.581, -11.592], [-3.934, 8.874, -11.524], [0.395, 4.939, -11.26], [-2.273, 8.04, -9.208], [-2.228, 1.771, -9.154], [-6.702, 7.877, -8.995], [0.002, 6.364, -8.95], [-4.526, 12.618, -8.919], [-4.385, 6.56, -8.257], [-4.487, 4.584, -6.627], [-2.32, 9.527, -6.798], [-4.521, 11.066, -6.777], [2.225, 3.297, -6.733], [0.007, 4.802, -6.801], [-2.154, 3.262, -6.71], [-4.501, 6.213, -4.5], [-2.25, 7.905, -4.5], [-4.501, 12.537, -4.5], [-6.751, 7.905, -4.5], [0.0, 6.213, -4.5], [2.25, 7.905, -4.5], [-4.501, 4.744, -2.25], [-2.25, 9.598, -2.25], [-4.501, 11.068, -2.25], [2.25, 3.273, -2.25], [0.0, 4.744, -2.25], [-2.25, 3.273, -2.25], [-4.501, 6.213, 0.0], [-2.25, 7.905, 0.0], [-4.501, 12.537, 0.0], [-6.751, 7.905, 0.0], [0.0, 6.213, 0.0], [2.25, 7.905, 0.0], [-4.501, 4.744, 2.25], [-2.25, 9.598, 2.25], [-4.501, 11.068, 2.25], [2.25, 3.273, 2.25], [0.0, 4.744, 2.25], [-2.25, 3.273, 2.25], [-4.501, 6.213, 4.5], [-2.25, 7.905, 4.5], [-4.501, 12.537, 4.5], [-6.751, 7.905, 4.5], [0.0, 6.213, 4.5], [2.25, 7.905, 4.5], [-4.511, 4.621, 6.633], [-2.303, 9.545, 6.773], [-4.519, 11.067, 6.74], [2.288, 3.2, 6.813], [0.014, 4.697, 6.759], [-2.243, 3.2, 6.804], [-0.069, 6.672, 8.46], [-0.019, 0.315, 8.52], [-4.459, 5.798, 8.949], [-2.377, 8.033, 9.139], [-6.63, 7.896, 9.158], [-2.281, 1.726, 9.276], [-4.53, 7.788, 11.385], [-4.166, 4.392, 11.32], [-1.595, 2.882, 12.134], [-3.871, 10.366, 12.717], [-2.425, 6.543, 12.712], [-0.918, 8.747, 12.802], [-6.316, 7.306, 13.614], [1.846, 6.214, 13.703], [0.004, 0.379, 14.761], [2.349, 3.626, 14.824], [-0.721, 5.706, 14.875], [-2.962, 2.468, 14.948], [-6.037, 4.721, 14.944], [-3.761, 7.855, 14.98], [-0.288, 3.022, 15.86], [-1.09, 8.336, 15.916], [-3.396, 5.171, 15.929], [-4.147, 10.514, 16.096], [1.396, 1.834, 17.01], [3.118, 5.388, 17.054], [0.539, 7.172, 17.175], [-5.005, 6.325, 17.19], [-1.83, 4.098, 17.242], [-2.586, 9.393, 17.334], [-4.464, 3.59, 18.253], [-2.231, 6.739, 18.236], [-1.479, 1.552, 18.424], [0.712, 4.619, 18.417], [-7.471, 5.644, 18.447], [-5.169, 8.879, 18.433], [1.159, 2.002, 19.415], [3.386, 5.181, 19.436], [-2.111, 4.299, 19.704], [0.167, 7.432, 19.63], [-4.626, 6.069, 19.65], [-2.303, 9.174, 19.754], [-0.395, 3.094, 20.739], [1.843, 6.261, 20.733], [-6.306, 7.248, 20.739], [-4.051, 10.405, 20.74], [0.026, 0.43, 21.74], [2.275, 3.587, 21.742], [-6.021, 4.681, 21.924], [-3.779, 7.837, 21.927], [-2.937, 2.504, 21.908], [-0.685, 5.672, 21.909], [-3.355, 5.171, 22.796], [-1.106, 8.336, 22.789], [-6.615, 7.459, 23.191], [-4.359, 10.621, 23.192], [-0.091, 2.877, 23.185], [2.15, 6.055, 23.154], [-4.896, 6.24, 24.192], [-2.629, 9.419, 24.193], [-1.806, 4.093, 24.172], [0.433, 7.244, 24.187], [-4.457, 3.568, 25.214], [-2.234, 6.764, 25.207], [-1.497, 1.484, 25.425], [0.779, 4.657, 25.386], [-7.493, 5.683, 25.42], [-5.201, 8.863, 25.41]]}, "structure_relaxed_in_r2scan": {"lattice_angstrom": [[4.501, 6.324, 0.0], [-9.002, 6.324, 0.0], [-0.612, 0.004, 42.973]], "species": ["Si", "Si", "Si", "Si", "Si", "Si", "Si", "Si", "Si", "Si", "Y", "Y", "Y", "Y", "Y", "Y", "Se", "Se", "Cd", "Cd", "Y", "Se", "Cd", "Se", "Te", "Te", "Te", "Cd", "Cd", "Cd", "Se", "Cd", "Se", "Cd", "Se", "Cd", "Cd", "Te", "Cd", "Te", "Cd", "Te", "Se", "Cd", "Se", "Cd", "Se", "Cd", "Cd", "Te", "Cd", "Te", "Cd", "Te", "Se", "Cd", "Se", "Cd", "Se", "Cd", "Cd", "Te", "Cd", "Te", "Cd", "Te", "Se", "Cd", "Se", "Cd", "Se", "Cd", "Cd", "Cd", "Cd", "Te", "Te", "Te", "Y", "Cd", "Cd", "Te", "Se", "Cd", "Se", "Se", "Y", "Y", "Y", "Y", "Y", "Y", "Si", "Si", "Si", "Si", "Si", "Si", "Si", "Si", "Si", "Si", "Y", "Y", "Y", "Y", "Y", "Y", "Si", "Si", "Si", "Si", "Si", "Si", "Si", "Si", "Si", "Si", "Y", "Y", "Y", "Y", "Y", "Y", "Si", "Si", "Si", "Si", "Si", "Si", "Si", "Si", "Si", "Si", "Y", "Y", "Y", "Y", "Y", "Y"], "cartesian_positions_angstrom": [[-7.228, 8.342, -16.64], [-5.042, 11.498, -16.465], [-1.337, 4.253, -16.432], [-4.129, 6.103, -16.426], [0.842, 7.323, -16.393], [-1.804, 9.293, -16.395], [-5.733, 7.281, -15.222], [-3.466, 10.391, -15.187], [0.294, 3.082, -15.205], [2.43, 6.226, -14.993], [-2.482, 2.715, -14.388], [-3.022, 7.714, -14.231], [-8.368, 6.71, -14.199], [-5.364, 4.632, -14.118], [-0.235, 5.66, -14.114], [-6.041, 9.882, -14.071], [-2.843, 5.188, -13.023], [-0.406, 8.33, -12.95], [0.079, 2.538, -12.237], [-6.211, 7.18, -12.137], [2.149, 6.812, -11.786], [-4.648, 11.537, -11.54], [-3.984, 8.889, -11.498], [0.306, 4.952, -11.226], [-2.29, 8.029, -9.177], [-2.27, 1.768, -9.079], [-6.746, 7.957, -9.11], [-0.022, 6.321, -8.935], [-4.528, 12.608, -8.993], [-4.492, 6.605, -8.293], [-4.515, 4.624, -6.628], [-2.343, 9.552, -6.819], [-4.537, 11.088, -6.765], [2.236, 3.247, -6.805], [0.018, 4.784, -6.752], [-2.178, 3.304, -6.713], [-4.501, 6.213, -4.5], [-2.25, 7.905, -4.5], [-4.501, 12.537, -4.5], [-6.751, 7.905, -4.5], [0.0, 6.213, -4.5], [2.25, 7.905, -4.5], [-4.501, 4.744, -2.25], [-2.25, 9.598, -2.25], [-4.501, 11.068, -2.25], [2.25, 3.273, -2.25], [0.0, 4.744, -2.25], [-2.25, 3.273, -2.25], [-4.501, 6.213, 0.0], [-2.25, 7.905, 0.0], [-4.501, 12.537, 0.0], [-6.751, 7.905, 0.0], [0.0, 6.213, 0.0], [2.25, 7.905, 0.0], [-4.501, 4.744, 2.25], [-2.25, 9.598, 2.25], [-4.501, 11.068, 2.25], [2.25, 3.273, 2.25], [0.0, 4.744, 2.25], [-2.25, 3.273, 2.25], [-4.501, 6.213, 4.5], [-2.25, 7.905, 4.5], [-4.501, 12.537, 4.5], [-6.751, 7.905, 4.5], [0.0, 6.213, 4.5], [2.25, 7.905, 4.5], [-4.506, 4.628, 6.623], [-2.29, 9.542, 6.808], [-4.516, 11.053, 6.714], [2.289, 3.19, 6.848], [-0.002, 4.666, 6.713], [-2.27, 3.172, 6.855], [-0.074, 6.626, 8.442], [-0.036, 0.283, 8.532], [-4.462, 5.745, 9.008], [-2.354, 8.033, 9.148], [-6.666, 7.907, 9.171], [-2.303, 1.686, 9.285], [-4.545, 7.77, 11.426], [-4.035, 4.301, 11.369], [-1.313, 3.047, 12.228], [-3.844, 10.375, 12.649], [-2.428, 6.511, 12.712], [-1.041, 8.814, 12.832], [-6.333, 7.315, 13.629], [1.847, 6.233, 13.705], [0.007, 0.38, 14.825], [2.339, 3.633, 14.854], [-0.72, 5.71, 14.926], [-2.96, 2.472, 14.968], [-6.064, 4.724, 14.997], [-3.76, 7.866, 15.008], [-0.302, 3.04, 15.847], [-1.084, 8.338, 15.952], [-3.407, 5.169, 15.954], [-4.154, 10.493, 16.067], [1.365, 1.861, 17.032], [3.132, 5.376, 17.067], [0.531, 7.18, 17.2], [-5.004, 6.33, 17.211], [-1.84, 4.097, 17.238], [-2.592, 9.399, 17.327], [-4.473, 3.596, 18.233], [-2.235, 6.744, 18.222], [-1.476, 1.552, 18.404], [0.707, 4.625, 18.4], [-7.485, 5.656, 18.43], [-5.183, 8.886, 18.422], [1.158, 2.008, 19.408], [3.376, 5.191, 19.421], [-2.11, 4.301, 19.681], [0.135, 7.461, 19.632], [-4.628, 6.069, 19.632], [-2.302, 9.176, 19.74], [-0.401, 3.101, 20.711], [1.825, 6.277, 20.699], [-6.31, 7.247, 20.707], [-4.051, 10.408, 20.707], [0.015, 0.43, 21.706], [2.267, 3.595, 21.707], [-6.024, 4.684, 21.916], [-3.784, 7.838, 21.911], [-2.939, 2.51, 21.913], [-0.691, 5.674, 21.908], [-3.358, 5.174, 22.824], [-1.109, 8.336, 22.798], [-6.593, 7.445, 23.138], [-4.31, 10.588, 23.112], [-0.127, 2.899, 23.135], [2.092, 6.092, 23.098], [-4.905, 6.25, 24.183], [-2.626, 9.418, 24.191], [-1.805, 4.096, 24.178], [0.415, 7.254, 24.196], [-4.467, 3.585, 25.232], [-2.242, 6.764, 25.208], [-1.508, 1.489, 25.432], [0.782, 4.66, 25.384], [-7.497, 5.68, 25.395], [-5.199, 8.869, 25.382]]}}, {"contact_face": "(10-11)", "contact_strains_percent": [-4.8, -4.9], "area_angstrom2": 85.4, "formula": "Cd28Se19Si32Te15Y25", "electron_barrier_eV": -0.53, "hole_barrier_eV": 1.63, "interface_energy_J_per_m2": -0.2, "rough_electron_barriers_at_the_semiconductors_upper_and_lower_faces_from_the_field_in_its_middle_eV": [-0.34, -0.72], "k_mesh": [4, 2, 1], "largest_force_eV_per_angstrom": 0.052, "relaxation_settled": true, "thickest_mixed_layer_angstrom": 1.2, "contact_atoms": 57, "contact_atoms_over_3.6_angstrom_from_the_semiconductors": 40, "structure_from_the_learned_potential": {"lattice_angstrom": [[0.0, 6.324, 0.0], [-13.502, 0.0, 0.0], [1.665, 1.325, 36.956]], "species": ["Si", "Si", "Si", "Si", "Y", "Y", "Si", "Si", "Si", "Si", "Y", "Y", "Si", "Si", "Y", "Y", "Y", "Y", "Se", "Se", "Se", "Te", "Te", "Te", "Cd", "Cd", "Cd", "Se", "Cd", "Se", "Cd", "Se", "Cd", "Cd", "Te", "Cd", "Te", "Cd", "Te", "Se", "Cd", "Se", "Cd", "Se", "Cd", "Cd", "Te", "Cd", "Te", "Cd", "Te", "Se", "Cd", "Se", "Cd", "Se", "Cd", "Cd", "Te", "Cd", "Te", "Cd", "Te", "Se", "Cd", "Se", "Cd", "Se", "Cd", "Cd", "Cd", "Cd", "Te", "Te", "Te", "Se", "Se", "Y", "Cd", "Y", "Se", "Se", "Y", "Si", "Si", "Y", "Y", "Si", "Si", "Si", "Si", "Y", "Y", "Si", "Si", "Si", "Si", "Y", "Y", "Si", "Si", "Y", "Y", "Si", "Si", "Si", "Si", "Y", "Y", "Si", "Si", "Si", "Si", "Y", "Y", "Si", "Si", "Y", "Y"], "cartesian_positions_angstrom": [[-9.575, 1.441, -15.548], [-2.827, 4.613, -15.514], [-9.207, 3.792, -15.216], [-2.505, 0.638, -15.203], [-5.148, 6.074, -14.821], [-11.882, 2.858, -14.724], [-7.805, 0.579, -14.201], [-1.076, 3.807, -14.054], [-7.317, 4.481, -13.944], [-0.76, 1.469, -13.879], [-10.327, 5.883, -13.482], [-3.672, 2.75, -13.522], [-6.322, 1.978, -13.144], [-12.892, 4.914, -12.915], [-9.018, 2.686, -12.474], [-2.272, 5.836, -12.418], [-6.967, 5.98, -11.547], [-13.238, 2.252, -11.402], [-4.522, 4.592, -11.32], [-9.471, 4.951, -10.862], [-0.233, 4.926, -10.684], [-2.231, 1.728, -9.438], [-11.227, 1.84, -9.11], [-6.738, 1.594, -9.172], [-4.38, 6.212, -8.993], [-9.065, 0.056, -8.612], [-13.466, 0.257, -8.43], [-8.978, 4.67, -6.665], [-11.282, 3.319, -6.689], [-4.478, 4.73, -6.817], [-6.698, 3.215, -6.762], [-0.079, 4.685, -6.681], [-2.321, 3.142, -6.848], [-9.002, 6.213, -4.5], [-11.252, 1.58, -4.5], [-4.501, 6.213, -4.5], [-6.751, 1.58, -4.5], [0.0, 6.213, -4.5], [-2.25, 1.58, -4.5], [-9.002, 4.744, -2.25], [-11.252, 3.273, -2.25], [-4.501, 4.744, -2.25], [-6.751, 3.273, -2.25], [0.0, 4.744, -2.25], [-2.25, 3.273, -2.25], [-9.002, 6.213, 0.0], [-11.252, 1.58, 0.0], [-4.501, 6.213, 0.0], [-6.751, 1.58, 0.0], [0.0, 6.213, 0.0], [-2.25, 1.58, 0.0], [-9.002, 4.744, 2.25], [-11.252, 3.273, 2.25], [-4.501, 4.744, 2.25], [-6.751, 3.273, 2.25], [0.0, 4.744, 2.25], [-2.25, 3.273, 2.25], [-9.002, 6.213, 4.5], [-11.252, 1.58, 4.5], [-4.501, 6.213, 4.5], [-6.751, 1.58, 4.5], [0.0, 6.213, 4.5], [-2.25, 1.58, 4.5], [-8.999, 4.731, 6.672], [-11.216, 3.214, 6.785], [-4.469, 4.648, 6.687], [-6.792, 3.259, 6.767], [-0.003, 4.679, 6.72], [-2.193, 3.191, 6.82], [-4.511, 0.259, 8.393], [-8.964, 0.055, 8.761], [-0.106, 0.025, 8.737], [-6.71, 1.733, 9.166], [-11.309, 1.6, 9.136], [-2.32, 1.701, 9.323], [-0.436, 4.913, 11.178], [-9.31, 4.462, 10.516], [-11.385, 5.934, 11.549], [-5.744, 2.449, 11.801], [-1.674, 0.849, 12.329], [-5.788, 5.175, 12.535], [-12.631, 1.822, 12.742], [-8.316, 4.093, 13.005], [-4.202, 1.273, 13.631], [-11.015, 4.492, 13.962], [-0.233, 4.061, 14.022], [-6.963, 0.846, 14.202], [-2.809, 2.969, 14.452], [-2.816, 5.411, 14.504], [-9.644, 2.187, 14.679], [-9.594, 6.157, 14.601], [-5.374, 4.101, 15.251], [-12.157, 0.912, 15.392], [-1.284, 1.951, 15.922], [-8.002, 5.104, 15.975], [-7.787, 2.778, 16.127], [-1.066, 5.935, 16.101], [-10.577, 4.002, 16.708], [-3.863, 0.864, 16.54], [-13.342, 3.453, 17.037], [-6.592, 6.671, 17.036], [-9.327, 0.856, 17.621], [-2.588, 4.017, 17.55], [-12.222, 5.924, 18.014], [-5.475, 2.774, 17.9], [-11.928, 1.944, 18.257], [-5.156, 5.12, 18.143], [-1.067, 1.02, 18.81], [-7.807, 4.176, 18.82], [-10.451, 5.135, 19.433], [-3.705, 1.966, 19.321], [-10.161, 2.768, 19.663], [-3.411, 5.932, 19.592], [-13.025, 3.997, 20.054], [-6.284, 0.829, 19.956], [-2.262, 3.496, 20.508], [-9.005, 6.668, 20.586], [-11.779, 0.83, 21.063], [-5.036, 3.964, 20.925]]}, "structure_relaxed_in_r2scan": {"lattice_angstrom": [[0.0, 6.324, 0.0], [-13.502, 0.0, 0.0], [1.661, 1.317, 36.938]], "species": ["Si", "Si", "Si", "Si", "Y", "Y", "Si", "Si", "Si", "Si", "Y", "Y", "Si", "Si", "Y", "Y", "Y", "Y", "Se", "Se", "Se", "Te", "Te", "Te", "Cd", "Cd", "Cd", "Se", "Cd", "Se", "Cd", "Se", "Cd", "Cd", "Te", "Cd", "Te", "Cd", "Te", "Se", "Cd", "Se", "Cd", "Se", "Cd", "Cd", "Te", "Cd", "Te", "Cd", "Te", "Se", "Cd", "Se", "Cd", "Se", "Cd", "Cd", "Te", "Cd", "Te", "Cd", "Te", "Se", "Cd", "Se", "Cd", "Se", "Cd", "Cd", "Cd", "Cd", "Te", "Te", "Te", "Se", "Se", "Y", "Cd", "Y", "Se", "Se", "Y", "Si", "Si", "Y", "Y", "Si", "Si", "Si", "Si", "Y", "Y", "Si", "Si", "Si", "Si", "Y", "Y", "Si", "Si", "Y", "Y", "Si", "Si", "Si", "Si", "Y", "Y", "Si", "Si", "Si", "Si", "Y", "Y", "Si", "Si", "Y", "Y"], "cartesian_positions_angstrom": [[-9.557, 1.464, -15.537], [-2.786, 4.646, -15.495], [-9.241, 3.811, -15.248], [-2.529, 0.654, -15.234], [-5.148, 6.075, -14.803], [-11.878, 2.886, -14.75], [-7.802, 0.642, -14.18], [-1.026, 3.855, -14.052], [-7.428, 4.627, -14.025], [-0.82, 1.541, -13.935], [-10.289, 5.891, -13.494], [-3.636, 2.756, -13.529], [-6.269, 1.938, -13.072], [-12.818, 4.905, -12.855], [-9.008, 2.706, -12.54], [-2.276, 5.842, -12.5], [-7.022, 5.958, -11.557], [-13.203, 2.208, -11.472], [-4.54, 4.645, -11.367], [-9.522, 4.893, -10.821], [-0.338, 4.831, -10.659], [-2.21, 1.667, -9.348], [-11.238, 1.772, -9.097], [-6.755, 1.552, -9.135], [-4.381, 6.171, -9.043], [-9.077, -0.005, -8.62], [-13.441, 0.139, -8.496], [-8.981, 4.641, -6.619], [-11.288, 3.293, -6.744], [-4.489, 4.729, -6.79], [-6.695, 3.206, -6.798], [-0.075, 4.66, -6.628], [-2.327, 3.146, -6.882], [-9.002, 6.213, -4.5], [-11.252, 1.58, -4.5], [-4.501, 6.213, -4.5], [-6.751, 1.58, -4.5], [0.0, 6.213, -4.5], [-2.25, 1.58, -4.5], [-9.002, 4.744, -2.25], [-11.252, 3.273, -2.25], [-4.501, 4.744, -2.25], [-6.751, 3.273, -2.25], [0.0, 4.744, -2.25], [-2.25, 3.273, -2.25], [-9.002, 6.213, 0.0], [-11.252, 1.58, 0.0], [-4.501, 6.213, 0.0], [-6.751, 1.58, 0.0], [0.0, 6.213, 0.0], [-2.25, 1.58, 0.0], [-9.002, 4.744, 2.25], [-11.252, 3.273, 2.25], [-4.501, 4.744, 2.25], [-6.751, 3.273, 2.25], [0.0, 4.744, 2.25], [-2.25, 3.273, 2.25], [-9.002, 6.213, 4.5], [-11.252, 1.58, 4.5], [-4.501, 6.213, 4.5], [-6.751, 1.58, 4.5], [0.0, 6.213, 4.5], [-2.25, 1.58, 4.5], [-8.992, 4.708, 6.638], [-11.233, 3.25, 6.798], [-4.474, 4.649, 6.67], [-6.786, 3.241, 6.808], [-0.023, 4.672, 6.688], [-2.207, 3.168, 6.871], [-4.484, 0.239, 8.419], [-8.978, -0.015, 8.786], [-0.143, -0.031, 8.773], [-6.728, 1.672, 9.148], [-11.325, 1.555, 9.043], [-2.314, 1.698, 9.322], [-0.504, 4.961, 11.188], [-9.414, 4.398, 10.505], [-11.444, 5.982, 11.524], [-5.829, 2.465, 11.832], [-1.671, 0.839, 12.554], [-5.876, 5.206, 12.449], [-12.618, 1.871, 12.7], [-8.372, 4.069, 13.013], [-4.24, 1.361, 13.667], [-11.084, 4.661, 13.974], [-0.233, 4.061, 14.018], [-6.949, 0.829, 14.209], [-2.779, 2.966, 14.533], [-2.786, 5.344, 14.59], [-9.497, 2.111, 14.767], [-9.549, 6.135, 14.691], [-5.358, 4.128, 15.24], [-12.117, 0.974, 15.368], [-1.257, 1.918, 15.932], [-7.97, 5.05, 15.988], [-7.659, 2.724, 16.221], [-0.989, 5.916, 16.108], [-10.553, 4.01, 16.67], [-3.843, 0.875, 16.564], [-13.329, 3.414, 17.033], [-6.567, 6.622, 17.05], [-9.305, 0.841, 17.612], [-2.57, 4.015, 17.535], [-12.182, 5.95, 17.995], [-5.463, 2.784, 17.911], [-11.883, 1.962, 18.246], [-5.127, 5.115, 18.168], [-1.038, 1.046, 18.825], [-7.785, 4.199, 18.823], [-10.44, 5.143, 19.412], [-3.702, 1.982, 19.318], [-10.126, 2.766, 19.656], [-3.389, 5.95, 19.57], [-13.005, 4.007, 20.048], [-6.256, 0.833, 19.971], [-2.267, 3.487, 20.485], [-9.019, 6.69, 20.556], [-11.782, 0.843, 21.064], [-5.024, 3.977, 20.948]]}}], "notes_on_the_results": {"notes": ["in cells 1 and 3 the two interfaces together are rich in the semiconductor's anions, as the search could choose among a face's endings and add atoms; a real contact with fewer to draw on could have another barrier", "at electron barriers under 0.14 eV the Fermi level is inside r²SCAN's own conduction band, whose electrons may hold the barrier up", "in 1 of its 3 cells the two crystals have mixed, so the interface isn't abrupt: the barrier there is that of the mixed layer found, and not of the contact's own crystal and face, and the interface energy includes the heat of that reaction, as far as this thin cell and short search let it go", "the search could add or remove atoms at the chemical potentials given, as if from a reservoir, and the interface energy includes what that gained; had the two crystals been their only source, with pure elements left over or the alloy's proportions shifted, the same cells would give 0.51 J/m², or less if those elements reacted in turn"]}, "run_times": ["structure search with the learned potential PET-MAD, 3 runs (119 to 140 atoms): 722 to 854 s each on 16 vCPUs (AMD EPYC, Intel Xeon).", "r²SCAN relaxation in our DFT code, 3 runs (119 to 140 atoms): 307 to 487 s each on 16 vCPUs (AMD EPYC, Intel Xeon).", "r²SCAN single point in our DFT code (119 atoms): 743 s on 16 vCPUs (Intel Xeon).", "r²SCAN single point in our DFT code, 2 runs (119 to 140 atoms): 176 to 293 s each on 16 vCPUs (Intel Xeon)."]}